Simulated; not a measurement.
{"formula": "CsVBr3", "space_group": "P6_3/mmc", "property": "magnetocrystalline anisotropy and orbital moments", "method": {"name": "r²SCAN with spin–orbit coupling, in the projected form, by second variation, without the spins' canting", "program": "dft", "known_error": "On insulators with first-row d³ or high-spin d⁵ ions in our tests, it missed the measured anisotropy by up to 0.35 meV per magnetic atom. On eight of those in the DFT code, second variation missed by up to 0.13 meV, which was half of that crystal's measured value, and gave the wrong sign for one with a tiny anisotropy. r²SCAN has no unique form for spins that can tilt. On 60 random magnets with small cells, in the DFT code but with older PAW data and coarser k-meshes, the spin–orbit part in its multicollinear form, which we trust less, differed from the projected form's by a median of 21%, and had the other sign for 6."}, "notes": ["These values belong to the calculated collinear order, which may well not be the real one, and another order would have others.", "Spin–orbit coupling is added to the collinear state by second variation. In r²SCAN the spin moments within atomic spheres are V ±2.51 μB. This calculation leaves out the U, so its moments and gap differ from the ground state's. Without spin–orbit coupling, and on a rough k-mesh, the gap is about 2.5 eV.", "The anisotropy is for 0 K, and includes the dipolar energy. We haven't tested the orbital moments against measurements.", "The remaining notes are on the crystal's structure and ground state.", "In our tests on five chlorides and bromides, the gap in r²SCAN with a U was up to 1.5 eV too narrow.", "r²SCAN+U+rVV10 can choose the wrong magnetic order, or give one to a crystal that really has none."], "structure": {"cell": {"a": 7.534, "c": 6.305}, "sites": [["Cs", "2c", "1/3", "2/3", 0.25], ["V", "2a", 0, 0, 0], ["Br", "6h", 0.8374, 0.6748, 0.25]], "relaxed_in": "r²SCAN+U+rVV10 (U = 1 eV on V)", "starting_structure": "a measured one from the Crystallography Open Database"}, "values": {"anisotropy_constant_MJ_per_m3": -0.088, "anisotropy_energy_meV_per_magnetic_atom": -0.085, "easy_plane_at_right_angles_to": "c", "direction_is_clear_of_the_known_error": false, "orbital_moments_μB": {"spins along c": {"V": -0.006}, "spins along b": {"V": -0.003}}}, "ground_state": {"method": "r²SCAN+U+rVV10", "program": "dft", "energy_above_hull_meV_per_atom": 0, "magnetic_order": "antiferromagnetic"}, "notes_on_the_results": {"notes": ["In the calculated order, spins are opposed in all of the V–V pairs at 3.15 Å. The real crystal's pattern can be another.", "The spins come out lying in the plane at right angles to c. Along c they cost 0.085 meV per magnetic atom more, so K = −0.088 MJ/m³. In our tests on insulators semilocal functionals have missed by as much as this K, so which direction is easiest is in some doubt. The order has less symmetry than the crystal, and this is for the domain whose spins are reversed by the shortest step along [110] and kept by that along b.", "In meV per magnetic atom, the energy along b less that along c is made of −0.049 from spin–orbit coupling in second variation and −0.036 from the dipolar fields between the atoms (without a sample's shape). Half the change in each element's spin–orbit energy is Cs −0.001, V −0.005, Br −0.042. That splits what two elements cause together equally between them, and would add up to the first part if second order were exact.", "Orbital moments are means over a site's atoms, projected on orthogonalised (Löwdin) atomic orbitals, in second variation, and positive where parallel to the atom's spin.", "The dipolar part is summed over the spin density of the run without spin–orbit coupling. It leaves out each atom's field on itself, taking an atom to be all the points that lie nearest to it. With touching spheres as the atoms, it would be −0.038 meV per magnetic atom, in place of −0.036.", "In its projected form, r²SCAN sees the spin density only along the direction that is being tested, so a tilt of the spins away from that direction has no exchange field. Symmetry lets the spins cant when they lie along some of these directions. The projected form leaves out the energy of that canting, which can exceed the whole anisotropy, and reverse its sign. Second variation in the multicollinear form, which includes canting but can also give an ion a false anisotropy, above all one of spin ½, would make the whole energy along b less that along c −0.085 meV per magnetic atom, in place of −0.085.", "The finest k-mesh has 144 points, with a smearing of 0.05 eV. The directions are compared by their free energies at that smearing. The PAW data and the cutoff, of 429 eV, are the defaults of the DFT code."]}, "run_times": {"this_property": ["r²SCAN single point (20 atoms, 18 k-points, spin-polarised): 12 s on 8 vCPUs (Intel Xeon).", "NumPy and SciPy, dipolar sum over the spin density: 25 s on 8 vCPUs (Intel Xeon).", "r²SCAN single point with force-theorem magnetic anisotropy, continued from the converged state, 3 runs (20 atoms, 18 k-points, spin-polarised): from 62 s to 3.0 min (144-point k-mesh for the non-self-consistent bands) on 8 vCPUs (Intel Xeon), summing to 6.7 min.", "Together these used 58 vCPU-minutes."]}}